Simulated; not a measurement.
{"formula": "RbTlAs2O6", "space_group": "C2/c", "property": "relaxed structure and formation energy", "method": {"name": "r²SCAN", "program": "our DFT code", "known_error": "On oxides and halides in our tests, it missed measured formation enthalpies by 0.07 eV per atom and volumes by 1% on average. Its competing phases and elements may have used any of our builds. Put on one zero, their energies agreed within 0.13 meV per atom in nine of ten, but about one magnetic run in fifty ended in another state."}, "notes": ["A learned potential took the relaxation's first steps, and DFT finished it. No distortion of lower symmetry was looked for, except any that an order of spins or orbitals brings, so the crystal may be unstable against one.", "The values with spin–orbit coupling rest on a further run, with no atom moved. All the others leave it out. In our tests on six compounds, our DFT code and VASP differed by 0.01 eV per atom on average in the coupling's effect on the formation energy.", "The hull is built from a list of measured and predicted phases of these elements, in the same method. Most of those were relaxed by a learned potential and then loosely by DFT, which in a few left the potential's cell as it was.", "Without spin–orbit coupling, which lowers free atoms of Tl, Pb, Bi and Po, the cohesive energy is too high.", "A label such as O1 counts that element's sites, in the structure's order.", "The formation energy is relative to bcc Rb, hcp Tl, black As (not its usual form) and O₂ molecules.", "Our list of phases has no other structure of this formula, so none was compared.", "The gap in r²SCAN is typically 20 to 30% too narrow, by our tests."], "values": {"formation_energy_eV_per_atom": -1.434, "energy_above_hull_meV_per_atom": 25, "cohesive_energy_eV_per_atom": 4.0, "band_gap_eV": 3.52, "gap_is_direct": false, "least_direct_gap_eV": 4.09, "density_g_per_cm3": 4.99, "volume_Å3_per_atom": 17.83, "magnetic_order": "none", "formation_energy_with_spin_orbit_eV_per_atom": -1.414, "band_gap_with_spin_orbit_eV": 3.47, "least_direct_gap_with_spin_orbit_eV": 4.01, "dimensions_of_bonding": 3, "is_polar": false, "nearest_neighbours_Å": {"As–O": 1.63, "Tl–O": 2.86, "Rb–O": 2.94}, "neighbours": {"Rb": "8 O at 2.94 to 3.08 Å", "Tl": "8 O at 2.86 to 3.09 Å [TlO₈ cube]", "As": "4 O (1 at 1.63, 1 at 1.65 and 2 at 1.78 Å) [AsO₄ tetrahedron, angles 97 to 123°]", "O1": "1 As at 1.65 Å, 3 Tl (1 at 2.86, 1 at 2.88 and 1 at 2.93 Å) and 1 Rb at 3.04 Å", "O2": "1 As at 1.63 Å, 2 Rb at 2.94 and 3.08 Å and 1 Tl at 3.09 Å", "O3": "2 As at 1.78 Å (129° apart) and 1 Rb at 2.96 Å"}, "shortest_distances_of_other_pairs_Å": {"Rb–Tl": 3.55, "Tl–Tl": 3.58}, "lowest_mixture_of_other_formulas": [{"formula": "RbAsO3", "space_group": "P2_1/c", "share_of_atoms": 0.5, "formation_energy_eV_per_atom": -1.665, "structure_is_from": "Alexandria"}, {"formula": "TlAsO3", "space_group": "R-3", "share_of_atoms": 0.5, "formation_energy_eV_per_atom": -1.251, "structure_is_by_analogy": true}], "energy_above_that_mixture_meV_per_atom": 25}, "structure": {"cell": {"a": 11.689, "b": 12.23, "c": 4.991, "beta": 90.97}, "sites": [["Rb", "4e", 0, 0.1881, 0.25], ["Tl", "4e", 0, 0.605, 0.25], ["As", "8f", 0.2323, 0.083, 0.7133], ["O", "8f", 0.1273, 0.405, 0.2609], ["O", "8f", 0.1441, 0.1831, 0.7723], ["O", "8f", 0.1909, 0.0375, 0.3872]], "relaxed_in": "r²SCAN", "before_relaxation": {"source": "a calculated one from the Alexandria database", "space_group": "C2/c", "cell": {"a": 11.797, "b": 12.79, "c": 5.091, "beta": 90.87}, "sites": [["Rb", "4e", 0, 0.1887, 0.25], ["Tl", "4e", 0, 0.6023, 0.25], ["As", "8f", 0.2307, 0.0802, 0.7161], ["O", "8f", 0.1271, 0.4091, 0.2608], ["O", "8f", 0.1432, 0.1791, 0.7752], ["O", "8f", 0.1873, 0.0371, 0.3899]]}}, "notes_on_the_results": {"notes": ["Through its 8 O, Tl shares faces with 2 Tl, edges with 2 Tl, and corners with 8 As. Through its 4 O, As shares corners with 4 Tl and 2 As (As–O–As 129°). That count leaves out Rb.", "No moments survive from a start with parallel spins.", "The band gap is indirect, from a point near k = (0.66, 0.03, 0.49) to a point near k = (0.73, 0, 0). The least direct gap lies at a point near k = (0.85, 0, 0.01). Here k is in the reciprocal axes of the conventional cell."]}, "run_times": {"relaxation_and_ground_state": ["The learned potential PET-MAD, first guess at the structure, which DFT may not use (20 atoms): 17 s on 4 vCPUs (Intel Xeon).", "Our DFT code, r²SCAN single point, 2 runs (20 atoms): 11 s (16 k-points) and 25 s (24 k-points, spin-polarised) on 4 vCPUs (Intel Xeon).", "Our DFT code, r²SCAN single point (20 atoms, 135 k-points): 19 s on 16 vCPUs (Intel Xeon).", "Our DFT code, r²SCAN relaxation (20 atoms, 24 k-points, 8 steps): 11 s on 16 vCPUs (Intel Xeon).", "Our DFT code, r²SCAN single point with band energies, 3 runs (20 atoms, 24 k-points): from 11 s (bands at 44 k-points) to 14 s (bands at 83 k-points) on 16 vCPUs (Intel Xeon), summing to 36 s.", "Our DFT code, r²SCAN+SOC single point with band energies (20 atoms, 16 k-points, bands at 14 k-points): 22 s on 16 vCPUs (Intel Xeon).", "Together these used 27 vCPU-minutes."]}}